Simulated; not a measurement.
{"formula": "KPb2Br5", "space_group": "I4/mcm", "property": "lattice thermal conductivity", "of": {"temperature_K": 300}, "method": {"name": "the phonons' Boltzmann equation with three-phonon, four-phonon and isotope scattering, and wave-like tunnelling between branches, on forces from r²SCAN+rVV10", "program": "The DFT code, phono3py 4.13 and FourPhonon 1.3, with our own scripts for the force constants", "known_error": "In our tests near 300 K, some in PBEsol, crystals that were too anharmonic for this method or had imaginary modes came out at 0.3 to 4 times the measured value."}, "notes": ["The crystal is taken as perfectly ordered, and any mixing of its elements on one kind of site, as in a solid solution, would usually lower the conductivity, and greatly if their masses differ widely.", "An element's sites are numbered in the order in which the structure lists them.", "Wavevectors q are in the reciprocal axes of the conventional cell.", "The vibrations are calculated without spin–orbit coupling, which can shift them with such heavy atoms.", "The remaining notes are on the crystal's structure and ground state.", "Without spin–orbit coupling, the gap in r²SCAN+rVV10 of a halide of Tl or Pb is typically about 10% too narrow.", "With spin–orbit coupling a gap in r²SCAN+rVV10 is usually too narrow, so it needn't be nearer the real one than the gap without."], "caution": "Some of these results are doubtful; see the notes after them.", "structure": {"cell": {"a": 8.353, "c": 14.127}, "sites": [["K", "4a", 0, 0, 0.25], ["Pb", "8h", 0.1622, 0.6622, 0], ["Br", "4c", 0, 0, 0], ["Br", "16l", 0.156, 0.656, 0.3596]], "relaxed_in": "r²SCAN+rVV10", "starting_structure": "a calculated one from the Materials Cloud three-dimensional crystals database, as copied in the data set Massive Atomic Diversity"}, "values": {"conductivity_W_per_m_K": null}, "ground_state": {"method": "r²SCAN+rVV10", "program": "dft", "energy_above_hull_meV_per_atom": 0, "magnetic_order": "none"}, "notes_on_the_results": {"notes": ["The conductivity isn't settled, since at 300 K the calculated widths of its phonons are on average 11.5% of their frequencies, and we trust this perturbation theory only up to 8%. The fitted force constants give no imaginary phonon.", "The solution itself came to 0.40 W/(m K), as a mean over directions. That and the figures below may be far off, and count as no values. In our tests, crystals that were too anharmonic mostly came out at 0.4 to 0.9 times their measured conductivities, but CuI at 4 times. The force constants were fitted to the forces in 68 randomly displaced supercells, with Born charges found by perturbation theory with r²SCAN.", "By direction, the solution came to 0.47 W/(m K) in the plane of a and b, and 0.27 along c.", "The heat capacity is 1.32 MJ/(m³ K). In displacements as large as classical thermal motion's, the cubic forces are 26% of the harmonic ones. The strongest bonds set that figure, which says little of a loosely held atom. Over all the modes, most of which carry little heat, the phonons' widths are on average 11.5% of their frequencies. Four-phonon collisions make 20% of the scattering of those that carry the heat.", "Half of the heat is carried by phonons below 25 cm⁻¹, and nine tenths below 77, in a spectrum that reaches 157. Half is carried by free paths of over 4.4 nm, in modes that hold 1.2% of the heat capacity. Half is carried by phonons that are faster than 1.2 km/s, and half by those that live longer than 3.3 ps. These medians follow whichever modes still carry the heat, so more scattering can raise them.", "By frequency, in steps of 20 cm⁻¹ from zero, the shares of the heat are 39, 30, 15, 6, 3 and 2%, with 5% above 120. By branch, counted from the lowest at each wavevector, the first 6 carry 17, 21, 21, 2, 2 and 5%, and the other 42 together 32%.", "These are the 8 modes with the largest shares of the heat on this mesh of 490 wavevectors, each with its number of equivalent wavevectors, its frequency, speed and lifetime, and their joint share: branch 3 at q = (1/7, 0, 0), ×4, 15 cm⁻¹, 2.6 km/s, 11 ps, 4.5%; branch 2 at q = (1/7, 0, 0), ×4, 10 cm⁻¹, 1.8 km/s, 21 ps, 3.8%; branch 3 at q = (1/7, 0, 1/5), ×8, 18 cm⁻¹, 2.4 km/s, 6.5 ps, 3.3%; branch 1 at q = (1/7, 0, 1/5), ×8, 10 cm⁻¹, 1.2 km/s, 23 ps, 3.2%; branch 2 at q = (1/7, 0, 1/5), ×8, 12 cm⁻¹, 1.6 km/s, 12 ps, 3.0%; branch 3 at q = (0, 0, 1/5), ×2, 10 cm⁻¹, 2.0 km/s, 32 ps, 2.9%; branch 3 at q = (1/7, 1/7, 1/5), ×8, 25 cm⁻¹, 2.6 km/s, 5.0 ps, 2.7%; branch 3 at q = (1/7, 1/7, 0), ×4, 23 cm⁻¹, 2.8 km/s, 6.2 ps, 2.2%. The modes nearest Γ also stand for the longer waves that the mesh misses, so their shares, and those of the lowest frequencies, depend on the mesh. The four-phonon rates are sampled at random, so the lifetime and share of a mode that is scattered mostly that way can be far off.", "It would be 17% higher without four-phonon scattering, the same with one isotope of each element, and the same by relaxation times. Tunnelling between modes gives 40% of it, or 0.16 W/(m K), which is left out of the shares of the heat above. Our own correction for the longest sound waves, which phono3py's mesh samples poorly, gives 8% of the conductivity. In grains of 100 nm, whose walls scatter every phonon, it is 0.37 W/(m K), or 92% as much. That includes 0.16 W/(m K) of tunnelling, which was calculated again with the walls' scattering added to the modes' widths. Of the heat in those grains, tunnelling aside, half is carried below 27 cm⁻¹ and nine tenths below 84, and the lowest three branches carry 55%. With tunnelling, the conductivity within such a grain is 0.44 W/(m K) along a, 0.44 along b and 0.24 along c. Tunnelling isn't calculated again for the mean values without four-phonon scattering and with one isotope of each element, but is held at 0.16 W/(m K).", "By the fitted force constants, the lowest optical mode at Γ is 32 cm⁻¹, moving the atoms mostly along c, with 84% of its kinetic energy on Pb and 11% on Br (11% on Br2); and the lowest mode of the waves that double the cell, at the zone-boundary point q = (0, 0, 1), is 20 cm⁻¹, moving the atoms mostly perpendicular to c, with 74% of its kinetic energy on Pb and 26% on Br (20% on Br2). Under 40 cm⁻¹ the fit can be off by tens of cm⁻¹, and can hide a weak instability. A mode can be low because its atoms are heavy, so these shares needn't show which atom is held most loosely.", "At 300 K its phonons are strongly damped. Heat then also shifts their frequencies, which is left out, and can change the value by a third or more.", "A separate calculation of its harmonic spectrum, by frozen waves, found no imaginary mode at its own wavevectors."]}, "run_times": {"this_property": ["Drawing of randomly displaced supercells: 1 s on 4 vCPUs (AMD EPYC).", "r²SCAN+rVV10 single point, 68 runs: from 7 s (48 atoms, 4 k-points) to 37 s (80 atoms, 2 k-points) on 16 vCPUs, summing to 14 min.", "r²SCAN+rVV10 single point, 4 runs: from 15 s to 19 s (both of those: 48 atoms, 2 k-points) on 4 vCPUs (AMD EPYC), summing to 68 s.", "r²SCAN DFPT permittivity and Born charges with their ground state (16 atoms, 3×3×3 k-mesh, further k-points of its own for the field's response): 9 s on 16 vCPUs (AMD EPYC).", "phono3py and FourPhonon, phonon Boltzmann transport with three-phonon scattering and randomly sampled four-phonon processes, after a fit of force constants to given forces (16 atoms, 490 three-phonon q-points): 4.5 min on 16 vCPUs (AMD EPYC).", "Together these used 5.0 vCPU-hours."]}}